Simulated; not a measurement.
{"formula": "NiAgBi2", "space_group": "P-3m1", "property": "orbital make-up of the electronic states", "method": {"name": "r²SCAN, with Löwdin's projections of the states", "program": "our DFT code", "known_error": "In our tests on 61 crystals, our DFT code and VASP agreed within 0.05 eV on a centre and 1 point on a share nine times in ten, but another choice of orbitals often changes a share by 10 to 60% of itself, and typically moves a centre by 0.1 eV, or by 0.3 for an early metal's d and 0.7 for a metal's p."}, "notes": ["Our DFT code projects the states on free atoms' orbitals, made orthogonal by Löwdin's method, and our own script averages over energy, so counts and shares are approximate.", "A shell's centre is the mean energy of the middle 80% of its filled states, over all its element's atoms, and its marks are the means around their 10% and 90% points. Its count includes its share of the bonds, so a formally empty shell has one too.", "Energies are from the Fermi level, and states are counted down to −12 eV, or −17 for Bi 6s and Bi 6p. A shell may have gaps between its marks, so its centre is a mean and needn't be a level. Weight in a distant band can pull a mark far out, and the centre too.", "Densities of states are of both spins, and are converged to about 5%, except beside narrow peaks and in dips. Those at the Fermi level are averaged over about 0.1 eV, so beside a steep edge they take in its tail.", "The rest of the states lies in shells that aren't named, such as most elements' outer s, or in no orbital, as between the atoms. Most metals' empty p shells aren't projected on, so their neighbours' counts and shares take in part of that weight.", "These states are calculated without spin–orbit coupling, which would split Bi 6p."], "values": {"filled_shells": {"Ni 3d": {"electrons_per_atom": 9.0, "centre_eV": -1.75, "lower_mark_eV": -3.0, "upper_mark_eV": -0.9}, "Ag 4d": {"electrons_per_atom": 9.8, "centre_eV": -5.03, "lower_mark_eV": -5.6, "upper_mark_eV": -3.8}, "Bi 6s": {"electrons_per_atom": 1.9, "centre_eV": -11.11, "lower_mark_eV": -12.6, "upper_mark_eV": -5.8}, "Bi 6p": {"electrons_per_atom": 3.4, "centre_eV": -3.2, "lower_mark_eV": -6.0, "upper_mark_eV": -0.7}}, "states_at_the_fermi_level_per_eV_per_atom": 0.36, "mean_states_per_eV_per_atom_in_ranges_from_the_fermi_level": {"−1.5 to 0 eV": 0.78, "−0.3 to 0 eV": 0.4, "0 to 0.3 eV": 0.32, "0 to 1.5 eV": 0.41}, "shares_at_the_fermi_level_percent": {"Bi 6p": 54, "Ni 3d": 27, "Bi 6s": 4, "Ag 4d": 3, "the rest": 11}, "states_at_the_fermi_level_per_eV_per_atom_of_its_element": {"Ni 3d": 0.4, "Ag 4d": 0.046, "Bi 6s": 0.032, "Bi 6p": 0.39}}, "structure": {"cell": {"a": 4.301, "c": 5.634}, "sites": [["Ni", "1a", 0, 0, 0], ["Ag", "1b", 0, 0, 0.5], ["Bi", "2d", "1/3", "2/3", 0.2038]], "relaxed_in": "r²SCAN", "starting_structure": "a calculated one, made by putting other elements into a structure from the Materials Project or the Crystallography Open Database and relaxing it with the learned potential PET-OMat"}, "ground_state": {"method": "r²SCAN", "program": "our DFT code", "energy_above_hull_meV_per_atom": 46, "magnetic_order": "none"}, "notes_on_the_results": {"notes": ["Within 1.5 eV of the Fermi level the density of states, per eV and atom and averaged over about 0.1 eV, is highest (1.61) at the lower end of that range. Within 1.5 eV of the Fermi level it is lowest (0.29) at +0.30 eV."]}, "run_times": {"this_property": ["Our DFT code, r²SCAN single point with density of states (4 atoms, 700 k-points, 3,888-point k-mesh for the density of states): 33 s on 4 vCPUs (AMD EPYC)."]}}